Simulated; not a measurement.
{"formula": "BaLaMnSnO6", "space_group": "Cm", "property": "relaxed structure and formation energy", "method": {"name": "r²SCAN+U (U = 1.7 eV on Mn)", "program": "dft", "known_error": "On oxides and halides with a U in our tests, it missed measured formation enthalpies by 0.03 eV per atom and volumes by 1% on average. Its competing phases and elements may have used any of our builds. Put on one zero, their energies agreed within 0.13 meV per atom in nine of ten, but about one magnetic run in fifty ended in another state."}, "notes": ["A learned potential took the relaxation's first steps, and DFT finished it. No distortion of lower symmetry was looked for, except any that an order of spins or orbitals brings, so the crystal may be unstable against one.", "The values with spin–orbit coupling rest on a further run, with no atom moved and the spins started along c. All the others leave it out.", "The hull is built from a list of measured and predicted phases of these elements, in the same method. Most of those were relaxed by a learned potential and then loosely by DFT, which in a few left the potential's cell as it was.", "The energies of the metals with a U, and of O₂, F₂ and Cl₂, each have a shift that is fitted to measured formation enthalpies.", "A label such as O1 counts that element's sites, in the structure's order.", "Our list of phases has no other structure of this formula, so none was compared.", "The relaxed crystal is itself among the listed phases, one from the Materials Project.", "In our tests on oxides, the gap in r²SCAN with a U missed measured ones by 0.5 eV on average, and was about as often too wide as too narrow.", "r²SCAN+U can choose the wrong magnetic order, or give one to a crystal that really has none."], "caution": "Some of these results are doubtful; see the notes after them.", "values": {"formation_energy_eV_per_atom": -2.72, "energy_above_hull_meV_per_atom": 61, "band_gap_eV": 0.87, "gap_is_direct": false, "least_direct_gap_eV": 1.38, "density_g_per_cm3": 6.81, "volume_Å3_per_atom": 13.31, "magnetic_order": "ferromagnetic", "kind_of_order_is_decided_in_this_method": true, "net_moment_μB_per_formula_unit": 4.0, "formation_energy_with_spin_orbit_eV_per_atom": -2.718, "band_gap_with_spin_orbit_eV": 0.87, "dimensions_of_bonding": 3, "is_polar": true, "nearest_neighbours_Å": {"Mn–O": 1.94, "Sn–O": 2.02, "La–O": 2.4, "Ba–O": 2.6}, "neighbours": {"Ba": "12 O at 2.60 to 3.12 Å [distorted BaO₁₂ cuboctahedron]", "La": "7 O at 2.40 to 2.83 Å [3 more O at 3.19 to 3.24 Å]", "Mn": "6 O at 1.94 to 2.32 Å [MnO₆ octahedron, uneven bonds, angles 84 to 95°]", "Sn": "6 O at 2.02 to 2.09 Å [SnO₆ octahedron, angles 82 to 94°]", "O1": "1 Sn at 2.02 Å, 1 Mn at 2.19 Å (Sn–O–Mn 167°), 2 Ba at 2.60 and 3.05 Å and 2 La at 2.83 Å", "O2": "1 Sn at 2.03 Å, 1 Mn at 2.32 Å, 1 La at 2.40 Å and 2 Ba at 2.86 Å", "O3": "1 Mn at 1.94 Å, 1 Sn at 2.08 Å (Mn–O–Sn 160°), 1 La at 2.55 Å and 2 Ba at 2.75 and 3.12 Å", "O4": "1 Mn at 1.96 Å, 1 Sn at 2.09 Å (Mn–O–Sn 162°), 1 La at 2.54 Å and 2 Ba at 2.74 and 3.03 Å"}, "shortest_distances_of_other_pairs_Å": {"La–Mn": 3.42, "La–Sn": 3.47, "Ba–Mn": 3.48, "Ba–Sn": 3.49, "Ba–La": 3.9, "Mn–Sn": 3.96}, "lowest_mixture_of_other_formulas": [{"formula": "BaSnO3", "space_group": "Pm-3m", "share_of_atoms": 0.5, "formation_energy_eV_per_atom": -2.552, "structure_is_from": "the Materials Project"}, {"formula": "LaMnO3", "space_group": "Pnma", "share_of_atoms": 0.5, "formation_energy_eV_per_atom": -3.01, "structure_is_from": "the Materials Project"}], "energy_above_that_mixture_meV_per_atom": 61}, "structure": {"cell": {"a": 10.02, "b": 5.616, "c": 5.641, "beta": 122.98}, "sites": [["Ba", "2a", 0, 0, 0], ["La", "2a", 0.495, 0, 0.4756], ["Mn", "2a", 0.7513, 0, 0.2525], ["Sn", "2a", 0.2482, 0, 0.7442], ["O", "2a", 0.0096, 0, 0.5492], ["O", "2a", 0.4839, 0, 0.89], ["O", "4b", 0.2105, 0.2702, 0.4616], ["O", "4b", 0.2858, 0.244, 0.0557]], "relaxed_in": "r²SCAN+U (U = 1.7 eV on Mn)", "before_relaxation": {"source": "a calculated one from the Alexandria database", "space_group": "Cm", "cell": {"a": 10.126, "b": 5.696, "c": 5.717, "beta": 122.86}, "sites": [["Ba", "2a", 0, 0, 0], ["La", "2a", 0.4939, 0, 0.4701], ["Mn", "2a", 0.7519, 0, 0.2528], ["Sn", "2a", 0.2476, 0, 0.7423], ["O", "2a", 0.009, 0, 0.5517], ["O", "2a", 0.4824, 0, 0.878], ["O", "4b", 0.2045, 0.2719, 0.457], ["O", "4b", 0.2902, 0.2413, 0.0613]]}}, "notes_on_the_results": {"notes": ["Through its 12 O, Ba shares faces with 2 La, 4 Mn and 4 Sn, edges with 4 La, and corners with 12 Ba. Through its 7 O, La shares faces with 2 Ba, edges with 4 Ba, 3 Mn and 3 Sn, and corners with 2 La, 1 Mn and 1 Sn. Through its 6 O, Mn shares faces with 4 Ba, edges with 3 La, and corners with 1 La and 6 Sn. Through its 6 O, Sn shares faces with 4 Ba, edges with 3 La, and corners with 1 La and 6 Mn.", "The formation energy is relative to bcc Ba, double hcp La, Mn's fitted energy, grey Sn and O₂'s fitted energy.", "The gap depends on the magnetic order: on the k-points of the final runs in r²SCAN+U, an order with opposed spins at +3.3 meV per Mn has a gap about 0.4 eV wider than the given order's.", "Occupations of the d shells' natural orbitals, out of 1 for each spin, with U = 1.7 eV on Mn: Mn, majority 1.00 × 2, 0.99, 0.97, 0.46 and minority 0.24, 0.13, 0.09, 0.07 × 2.", "The electrons with a U may settle in several states, and this is the lowest that a search found in this cell.", "The band gap is indirect, from Γ to a point near k = (1, 0.48, −0.5). Both edges of the gap belong to the majority spin. The least direct gap within one spin lies at a point near k = (1, 0.47, −0.5). Here k is in the reciprocal axes of the conventional cell."]}, "run_times": {"relaxation_and_ground_state": ["The learned potential PET-OMat, first guess at the structure, which DFT may not use (10 atoms): 12 s on 4 vCPUs (AMD EPYC).", "r²SCAN+U single point, 10 runs (10 atoms, spin-polarised): from 12 s (48 k-points, light settings) to 32 s (192 k-points, light settings) on 4 vCPUs (AMD EPYC), summing to 3.4 min.", "r²SCAN+U single point, 10 runs (spin-polarised): from 12 s (20 atoms, 72 k-points, light settings) to 2.0 min (40 atoms, 96 k-points) on 16 vCPUs (AMD EPYC), summing to 5.0 min.", "r²SCAN+U search for the lowest filling of the orbitals, 2 runs (10 atoms, 3×3×3 k-mesh, spin-polarised, light settings): 13 to 14 s each on 4 vCPUs (AMD EPYC).", "r²SCAN+U relaxation (10 atoms, 5×5×5 k-mesh, spin-polarised, 7 steps): 21 s on 16 vCPUs (AMD EPYC).", "r²SCAN+U single point with band energies, 3 runs (10 atoms, 384 k-points, spin-polarised): from 20 s (bands at 30 k-points) to 45 s (bands at 272 k-points) on 16 vCPUs (AMD EPYC), summing to 89 s.", "r²SCAN+U single point with band energies (10 atoms, 120 k-points, bands at 19 k-points, spin-polarised): 31 s on 4 vCPUs (AMD EPYC).", "r²SCAN+U+SOC single point with band energies (10 atoms, 120 k-points, bands at 19 k-points): 64 s on 16 vCPUs (AMD EPYC).", "Together these used 2.4 vCPU-hours."]}}